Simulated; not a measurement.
{"formula": "Zn3TeSe2", "space_group": "Cc", "property": "phonon spectrum", "method": {"name": "harmonic phonons by finite displacements in r²SCAN+rVV10", "program": "The DFT code for the forces and phonopy 4.13 for the interpolation, with our own scripts for the force constants and sums", "known_error": "In our tests of r²SCAN on insulators without moments, the highest optical frequency at Γ, without any longitudinal shift, was typically 1.3% from the measured one (91 crystals) and the entropy at 298 K 1.2% (62), with nine in ten within about 6 and 4%, but one soft polar mode was 30% too low."}, "notes": ["The force constants are from frozen waves at 6 distinct wavevectors, on a superlattice that is at least 14 Å across.", "The LO–TO splitting is from Born charges and ε∞ found by perturbation theory with r²SCAN.", "The optical frequencies at Γ are without the shift of the longitudinal modes.", "The sums over the modes are given whether or not the crystal survives to each temperature, and leave out anharmonicity and thermal expansion.", "An instability between the calculated wavevectors could be missed, as could a weak one to a uniform strain.", "The Debye temperature is that of a Debye spectrum with the same mean frequency, and can lie far from the usual one, which rests on the sound waves.", "The dispersion's lines are in the reciprocal axes of the conventional cell, and run from Γ up to the wave that doubles the primitive cell. A point with * is interpolated, which is least sure for the lowest branches, and can make a real mode imaginary. At ζ = 0 the longitudinal modes have their shift for that direction.", "Wavevectors q are in the reciprocal axes of the conventional cell. After ≡ comes the shortest equivalent one.", "The values leave out spin–orbit coupling.", "The remaining notes are on the crystal's structure and ground state.", "The gap in r²SCAN+rVV10 is typically 20 to 30% too narrow, by our tests.", "With spin–orbit coupling a gap in r²SCAN+rVV10 is usually too narrow, so it needn't be nearer the real one than the gap without."], "structure": {"cell": {"a": 7.088, "b": 12.278, "c": 7.086, "beta": 109.43}, "sites": [["Zn", "4a", 0, 0.0824, 0], ["Zn", "4a", 0.0215, 0.2409, 0.5016], ["Zn", "4a", 0.0264, 0.4066, 0.0202], ["Te", "4a", 0.3911, 0.0853, 0.1315], ["Se", "4a", 0.39, 0.2541, 0.6326], ["Se", "4a", 0.3912, 0.4172, 0.1319]], "relaxed_in": "r²SCAN+rVV10", "starting_structure": "a calculated one from the Alexandria database"}, "values": {"has_imaginary_modes": false, "highest_frequency_cm-1": 242, "optical_frequencies_at_gamma_cm-1": [49, 49, 62, 65, 70, 72, 86, 87, 90, 92, 152, 152, 158, 158, 163, 177, 178, 184, 184, 189, 191, 194, 199, 201, 202, 202, 204, 207, 210, 215, 216, 222, 222], "highest_longitudinal_frequency_at_gamma_cm-1": 242, "frequencies_at_zone_boundary_cm-1": {"q = (0, 0, 1/2)": [40, 40, 41, 41, 64, 64, 70, 70, 88, 88, 90, 90, 106, 106, 153, 153, 158, 158, 177, 177, 185, 185, 188, 188, 197, 197, 204, 204, 206, 206, 216, 216, 220, 220, 227, 227], "q = (1, 0, 0) ≡ (0, 1, 0)": [42, 44, 50, 50, 61, 63, 64, 65, 70, 72, 87, 88, 101, 105, 152, 154, 163, 175, 182, 184, 186, 188, 190, 194, 196, 196, 201, 203, 204, 205, 210, 213, 214, 219, 226, 234], "q = (1/2, 1/2, 0)": [46, 51, 58, 60, 62, 63, 68, 72, 81, 82, 85, 86, 104, 111, 144, 148, 151, 152, 183, 184, 185, 187, 189, 193, 197, 200, 202, 204, 208, 209, 214, 214, 218, 219, 225, 231], "q = (1/2, 1/2, 1/2)": [49, 49, 53, 57, 60, 62, 65, 66, 68, 68, 78, 80, 115, 119, 137, 140, 162, 175, 184, 185, 186, 190, 193, 194, 198, 200, 202, 205, 206, 207, 211, 213, 216, 221, 223, 228], "q = (1, 0, 1/2) ≡ (0, 1, 1/2)": [57, 57, 62, 62, 63, 63, 70, 70, 72, 72, 82, 82, 124, 124, 131, 131, 149, 149, 184, 184, 186, 186, 193, 193, 202, 202, 206, 206, 209, 209, 215, 215, 218, 218, 225, 225]}, "dispersion_cm-1": {"(ζ, 0, 0)": {"ζ = 0": [0, 0, 0, 49, 49, 62, 65, 70, 72, 86, 87, 89, 92, 152, 152, 158, 158, 163, 177, 179, 184, 187, 189, 191, 194, 200, 201, 202, 204, 204, 210, 215, 216, 218, 222, 241], "ζ = 1/2*": [37, 45, 60, 61, 64, 66, 69, 71, 71, 82, 88, 89, 105, 126, 128, 147, 156, 156, 179, 183, 185, 188, 191, 193, 197, 198, 203, 204, 208, 209, 215, 217, 217, 221, 222, 229], "ζ = 1": [42, 44, 50, 50, 61, 63, 64, 65, 70, 72, 87, 88, 101, 105, 152, 154, 163, 175, 182, 184, 186, 188, 190, 194, 196, 196, 201, 203, 204, 205, 210, 213, 214, 219, 226, 234]}, "(0, ζ, 0)": {"ζ = 0": [0, 0, 0, 49, 49, 62, 65, 70, 72, 86, 87, 89, 92, 152, 153, 158, 158, 163, 177, 178, 184, 184, 189, 192, 197, 199, 201, 202, 204, 207, 209, 211, 216, 221, 222, 241], "ζ = 1/2*": [23, 37, 54, 55, 58, 59, 64, 66, 69, 76, 79, 82, 88, 135, 152, 156, 164, 171, 175, 184, 186, 187, 190, 190, 196, 200, 201, 203, 204, 206, 208, 212, 214, 220, 223, 238], "ζ = 1": [42, 44, 50, 50, 61, 63, 64, 65, 70, 72, 87, 88, 101, 105, 152, 154, 163, 175, 182, 184, 186, 188, 190, 194, 196, 196, 201, 203, 204, 205, 210, 213, 214, 219, 226, 234]}, "(0, 0, ζ)": {"ζ = 0": [0, 0, 0, 49, 49, 62, 65, 70, 72, 86, 87, 89, 92, 152, 152, 158, 158, 163, 177, 179, 184, 184, 190, 191, 194, 200, 201, 202, 204, 205, 210, 215, 215, 222, 222, 238], "ζ = 1/4*": [24, 24, 47, 48, 56, 65, 66, 68, 71, 87, 87, 89, 90, 142, 153, 155, 157, 159, 176, 178, 185, 185, 189, 189, 194, 199, 203, 204, 205, 209, 214, 215, 216, 221, 221, 235], "ζ = 1/2": [40, 40, 41, 41, 64, 64, 70, 70, 88, 88, 90, 90, 106, 106, 153, 153, 158, 158, 177, 177, 185, 185, 188, 188, 197, 197, 204, 204, 206, 206, 216, 216, 220, 220, 227, 227]}}, "density_of_states": {"bin_width_cm-1": 20, "percent_of_modes": [0, 1, 10, 17, 6, 2, 3, 8, 3, 19, 24, 6, 0]}, "mean_frequency_cm-1": 146, "mean_frequency_by_element_cm-1": {"Zn": 145, "Te": 122, "Se": 160}, "debye_temperature_of_the_mean_frequency_K": 281, "widest_gap_cm-1": 0, "zero_point_energy_meV_per_atom": 27.2, "vibrational_free_energy_meV_per_atom": {"50 K": 26, "100 K": 21, "200 K": -1, "298 K": -35, "600 K": -182, "1000 K": -436}, "vibrational_entropy_J_per_K_mol_atoms": {"50 K": 5.3, "100 K": 14.3, "200 K": 28.2, "298 K": 37.5, "600 K": 54.5, "1000 K": 67.1}, "isochoric_heat_capacity_J_per_K_mol_atoms": {"50 K": 8.9, "100 K": 17.1, "200 K": 22.4, "298 K": 23.8, "600 K": 24.6, "1000 K": 24.8}, "isochoric_specific_heat_at_298_K_J_per_g_K": 0.296, "mean_on_site_force_constant_N_per_m": {"Zn": 97, "Te": 139, "Se": 137}, "rms_displacement_along_one_axis_at_298_K_Å": {"Zn": 0.116, "Te": 0.1, "Se": 0.099}, "rms_displacement_along_one_axis_at_0_K_Å": {"Zn": 0.049, "Te": 0.038, "Se": 0.042}, "rms_displacement_by_axis_at_298_K_Å": {"Zn": {"a": 0.116, "b": 0.115, "c": 0.118}, "Te": {"a": 0.099, "b": 0.098, "c": 0.102}, "Se": {"a": 0.098, "b": 0.098, "c": 0.1}}}, "ground_state": {"method": "r²SCAN+rVV10", "program": "dft", "energy_above_hull_meV_per_atom": 14, "magnetic_order": "none"}, "notes_on_the_results": {"notes": ["The zone's boundary is listed only where a wave doubles the cell. The softest mode there has 44% of its kinetic energy on Zn, 29% on Se and 27% on Te, and moves the atoms mostly along a.", "The spectrum has no gap wider than 6 cm⁻¹."]}, "run_times": {"this_property": ["r²SCAN+rVV10 single point, 163 runs: from 17 s (12 atoms, 128 k-points) to 64 s (24 atoms, 64 k-points) on 16 vCPUs (AMD EPYC), summing to 1.7 h.", "r²SCAN DFPT permittivity and Born charges with their ground state (12 atoms, 60 k-points, 6×6×6 k-mesh for the density and further k-points of its own for the field's response): 2.1 min on 16 vCPUs (AMD EPYC).", "phonopy, phonon spectrum and thermal properties from given force constants (12 atoms): 5 s on 4 vCPUs (AMD EPYC).", "phonopy, phonon density of states from given force constants (12 atoms): 3 s on 4 vCPUs (AMD EPYC).", "phonopy, phonon dispersion from given force constants (12 atoms): 2 s on 4 vCPUs (AMD EPYC).", "Together these used 28 vCPU-hours."]}}